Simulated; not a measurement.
{"formula": "Y3NiIn2Ga3", "space_group": "P-62m", "property": "Bader charges", "method": {"name": "r²SCAN, with Bader's analysis of the density", "program": "our DFT code", "known_error": "In our tests on over 100 crystals, our DFT code's and VASP's mean charges of an element differed by 0.01 e in the median, and by about 0.3 e at most, in perchlorates, where our DFT code's match a calculation with all the electrons."}, "notes": ["A Bader charge is not an oxidation state: in a salt it's usually smaller, and in an alloy it also counts how the atoms share the space.", "Our own script averages the atoms' charges, and gives any maximum of the density on a bond between two like atoms of a non-metal or metalloid to those atoms.", "Electrons between the atoms, as in an electride, count as an atom's unless the density has a maximum there."], "structure": {"cell": {"a": 7.14, "c": 4.316}, "sites": [["Y", "3f", 0.3837, 0, 0], ["Ni", "1a", 0, 0, 0], ["In", "2d", "1/3", "2/3", 0.5], ["Ga", "3g", 0.7763, 0, 0.5]], "relaxed_in": "r²SCAN", "starting_structure": "a calculated one from the Alexandria database"}, "values": {"mean_charges_e": {"Y": 1.57, "Ni": -0.88, "In": -1.22, "Ga": -0.46}, "mean_basin_volumes_Å3": {"Y": 16.7, "Ni": 17.9, "In": 29.6, "Ga": 21.1}}, "ground_state": {"method": "r²SCAN", "program": "our DFT code", "energy_above_hull_meV_per_atom": 113, "magnetic_order": "none"}, "run_times": {"this_property": ["Our DFT code, r²SCAN single point with Bader charges (9 atoms, 588 k-points): 30 s on 4 vCPUs (AMD EPYC)."]}}